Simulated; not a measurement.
{"formula": "BaWF6", "space_group": "C2/m", "property": "electric field gradients and quadrupole couplings", "method": {"name": "r²SCAN+U (U = 3 eV on W)", "program": "dft", "known_error": "In our tests on 74 crystals, none a known magnet or with a U, 83 quadrupole couplings lay typically 10% from the measured ones, but small ones can be far off, and in four salts with nearly degenerate d orbitals Fe's Mössbauer splittings were mostly 1.6 to 3 times too large."}, "notes": ["The gradients are for atoms at rest. Vzz is the tensor's principal value of largest size. A coupling is the size of eQVzz/h, for the isotope's tabulated quadrupole moment Q (Stone, IAEA, INDC(NDS)-0833, 2021). A site's number counts its element's sites in the structure's order.", "Spin–orbit coupling is left out, which can move the gradients at and beside W. In our tests it moved some heavy elements' by next to nothing, and Bi's in Bi₂Se₃ by over half.", "We haven't compared a gradient at W with measurement, so the known error doesn't cover it.", "The gradients are those of the magnetic state, whose order, uneven filling of the orbitals or slight distortion can give a site a gradient or an asymmetry that the structure's symmetry forbids. Where it makes a site's atoms differ, the largest is given. An NQR line leaves out the hyperfine field of that order, which would split it.", "The remaining notes are on the crystal's structure and ground state.", "The gap in r²SCAN+U may be too narrow, but a U on Mo or W can also open a gap in a crystal that is really a metal.", "The magnetic orders were compared without spin–orbit coupling, which is strong on W, and can change which is lowest.", "r²SCAN+U can choose the wrong magnetic order, or give one to a crystal that really has none."], "caution": "The crystal's structure or ground state is in some doubt; see the notes after the results.", "values": {"sites": {"Ba": {"Vzz_1e21_V_per_m2": -9.11, "asymmetry": 0.11, "Vzz_axis": "along c", "isotope": "137Ba", "quadrupole_coupling_size_MHz": 52.0, "highest_NQR_line_MHz": 26.0}, "W": {"Vzz_1e21_V_per_m2": -17.2, "asymmetry": 0.63}, "F1": {"Vzz_1e21_V_per_m2": 9.42, "asymmetry": 0.35}, "F2": {"Vzz_1e21_V_per_m2": -7.93, "asymmetry": 0.66}}}, "structure": {"cell": {"a": 7.445, "b": 7.945, "c": 4.639, "beta": 114.5}, "sites": [["Ba", "2a", 0, 0, 0], ["W", "2b", 0, 0.5, 0], ["F", "4i", 0.2211, 0, 0.6411], ["F", "8j", 0.0964, 0.3255, 0.8072]], "relaxed_in": "r²SCAN+U (U = 3 eV on W)", "starting_structure": "a calculated one from the Alexandria database"}, "ground_state": {"method": "r²SCAN+U", "program": "dft", "energy_above_hull_meV_per_atom": 68, "magnetic_order": "ferromagnetic", "kind_of_order_is_decided_in_this_method": false}, "notes_on_the_results": {"notes": ["The remaining notes are on the crystal's structure and ground state.", "The crystal lies 68 meV per atom above another structure of this formula, one built by analogy with a form of BaCrF₆, in space group C2/m too but with its atoms arranged differently.", "The magnetic order is undecided, since the lowest states are too close to rank with confidence.", "The gap depends on the order: in r²SCAN+U and on the same k-points, another state, with opposed spins and no net moment, has a gap that is 0.09 eV wider.", "The electrons with a U may settle in several states, and this is the lowest that a search found in this cell."]}, "run_times": {"this_property": ["r²SCAN+U single point with electric field gradients (8 atoms, 288 k-points, spin-polarised): 52 s on 4 vCPUs (AMD EPYC)."]}}